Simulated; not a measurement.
{"formula": "Zn", "space_group": "P6_3/mmc", "property": "optical response and colour of a metal", "method": {"name": "r²SCAN", "program": "dft", "known_error": "In our tests on 21 metals, its reflectance near 633 nm missed the measured one by 4 percentage points in the median, but by 19 to 28 in copper, TiN and AuAl₂, and in an earlier test by 38 in VN."}, "notes": ["The spectrum is that of independent particles, without local fields or spin–orbit coupling. The free electrons' damping isn't calculated, but taken as 0.1 eV. The transitions between bands are smeared by 0.1 eV, and their lifetimes, which would smooth peaks and dips, are left out.", "A reflectance is a flat surface's at normal incidence, and the colour is that of its mirror reflection in daylight. They and ε are means over polarisations. The film is free-standing and has that mean ε, and the sunlight is AM1.5G. The sphere is far smaller than the wavelength, and a value for a range is a mean over photon energy.", "The lowest plasmon is taken as the first energy at which ε₁ rises through zero with an ε₂ under 2, or under 5 if that zero is sharp. The strongest peak of energy loss can lie far higher. Over 8 eV ε₁ often grazes zero, so the plasmon can be many eV wide, and another zero could have counted. Its energy hasn't been tested against measurement."], "caution": "The crystal's structure or ground state is in some doubt; see the notes after the results.", "structure": {"cell": {"a": 2.623, "c": 4.812}, "sites": [["Zn", "2c", "1/3", "2/3", 0.25]], "relaxed_in": "r²SCAN", "starting_structure": "a measured one from the Crystallography Open Database"}, "values": {"unscreened_plasma_energy_of_free_electrons_eV": 9.28, "least_unscreened_plasma_energy_over_polarisations_eV": 8.53, "polarisation_of_plasmon_and_onset": "along c", "lowest_plasmon_eV": 12.87, "interband_onset_eV": 0.66, "reflectance_percent": {"450 nm": 85, "550 nm": 77, "633 nm": 75, "650 nm": 74}, "permittivity_at_633_nm": {"ε1": -14, "ε2": 58}, "interband_ε2": {"0.5 eV": 0.38, "0.75 eV": 3.1, "1 eV": 23, "1.25 eV": 13, "1.5 eV": 22, "2 eV": 56, "3 eV": 13, "5 eV": 1.5}, "plasmonic_quality_−ε1/ε2_at_633_nm": 0.24, "colour_CIELAB": {"L*": 91, "a*": 0, "b*": -5, "C*": 5}, "sunlight_absorbed_by_an_opaque_piece_percent": 22, "daylight_through_a_10_nm_film_percent": 6, "width_of_hyperbolic_range_eV": 0.24, "absorption_of_a_small_sphere_in_water_um2_per_um3": {"400 to 700 nm": 4.2, "700 to 1350 nm": 3.3}, "mean_interband_ε2_from_800_to_2500_nm": 12}, "measured": ["Measured: plasma energy 10.01 eV.", "Measured: plasma energy 10 eV."], "ground_state": {"method": "r²SCAN", "program": "dft", "energy_above_hull_meV_per_atom": 0, "magnetic_order": "none"}, "notes_on_the_results": {"notes": ["The free electrons' plasma energy is 9.28 eV (8.5 across c and 10.6 along c). The plasmon is given for light polarised along c, where the crystal conducts best. With the transitions between bands, the lowest plasmon lies at 12.87 eV, where that polarisation's ε₁ rises through zero and ε₂, with the free electrons' part, is 0.70. By axis, the lowest plasmons are: 1.27 eV across c and none under 8 eV along c.", "Up to 8 eV, the mean ε₂ of the transitions between bands has local peaks of 22 at 1.0 eV and 60 at 1.9 eV. For light polarised along c, the ε₂ of the transitions between bands first reaches 1 at 0.66 eV. A clear window, in which it stays under 1 just above the plasmon, is looked for only where the plasmon lies under 5 eV.", "At 633 nm, depending on the polarisation, it reflects 72% across c and 80% along c, a contrast of 8 points.", "Between 0.5 and 5 eV, a small sphere of it in water absorbs with its most prominent peak at 1.24 eV, where its cross-section for each volume is 21 μm² per μm³ and ε is −3.9 + 4.2i for the polarisation that absorbs most. By 5 eV that cross-section has risen further, to 44. The sphere's plasmon needs ε₁ near −3.5 and a small ε₂.", "From 1.30 eV to 1.54 eV the crystal is hyperbolic: ε₁ is negative for one polarisation and positive for another, and in both larger in size than ε₂. The loss matters least at 1.36 eV, where ε is 14 + 5.0i across c and −56 + 32i along c. Its lower end is set by the positive ε₁, where ε is 3.2 + 4.0i across c. Its upper end is set by the negative ε₁, where ε is −31 + 32i along c.", "The remaining notes are on the crystal's structure and ground state.", "Its volume ends 6% smaller than in the measured structure from which it began, which is beyond the usual error."]}, "run_times": {"this_property": ["r²SCAN single point with independent-particle optics (2 atoms, 2,601 k-points, 10 empty bands): 2.5 min on 4 vCPUs (AMD EPYC)."]}}